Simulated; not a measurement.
{"formula": "Ag5InCl12", "space_group": "P-1", "property": "Bader charges", "method": {"name": "r²SCAN+rVV10, with Bader's analysis of the density", "program": "our DFT code", "known_error": "In our tests on over 100 crystals, our DFT code's and VASP's mean charges of an element differed by 0.01 e in the median, and by about 0.3 e at most, in perchlorates, where our DFT code's match a calculation with all the electrons."}, "notes": ["Sites are numbered by element in the order of the structure's list, and are given only where an element's atoms differ by 0.05 e or more.", "A Bader charge is not an oxidation state: in a salt it's usually smaller, and in an alloy it also counts how the atoms share the space.", "Our own script averages the atoms' charges, and gives any maximum of the density on a bond between two like atoms of a non-metal or metalloid to those atoms.", "The remaining notes are on the crystal's structure and ground state.", "Without a U, the gap in r²SCAN+rVV10 of a compound with moments on an open d shell can be several times too narrow.", "r²SCAN+rVV10 can choose the wrong magnetic order, or give one to a crystal that really has none."], "caution": "The crystal's structure or ground state is in some doubt; see the notes after the results.", "structure": {"cell": {"a": 6.938, "b": 10.884, "c": 12.191, "alpha": 107.31, "beta": 99.04, "gamma": 90.01}, "sites": [["Ag", "2i", 0.2491, 0.0836, 0.4996], ["Ag", "2i", 0.2495, 0.0845, 0.0002], ["Ag", "2i", 0.2493, 0.4156, 0.0003], ["Ag", "2i", 0.2504, 0.4161, 0.4998], ["Ag", "2i", 0.2497, 0.7499, 0.4998], ["In", "2i", 0.2507, 0.7498, 0.9994], ["Cl", "2i", 0.0368, 0.2106, 0.8815], ["Cl", "2i", 0.0765, 0.8699, 0.8715], ["Cl", "2i", 0.0766, 0.5443, 0.8715], ["Cl", "2i", 0.1635, 0.6249, 0.6253], ["Cl", "2i", 0.1636, 0.2918, 0.6269], ["Cl", "2i", 0.1639, 0.9597, 0.6269], ["Cl", "2i", 0.3363, 0.208, 0.3727], ["Cl", "2i", 0.336, 0.5402, 0.3727], ["Cl", "2i", 0.3368, 0.875, 0.3744], ["Cl", "2i", 0.424, 0.6298, 0.1277], ["Cl", "2i", 0.4242, 0.9552, 0.1277], ["Cl", "2i", 0.4618, 0.2899, 0.1197]], "relaxed_in": "r²SCAN+rVV10", "starting_structure": "a calculated one from the Alexandria database"}, "values": {"mean_charges_e": {"Ag": 0.8, "In": 1.73, "Cl": -0.48}, "charges_of_unlike_sites_e": {"Ag1": 0.84, "Ag2": 0.75, "Ag3": 0.75, "Ag4": 0.84, "Ag5": 0.83, "Cl1": -0.52, "Cl2": -0.53, "Cl3": -0.53, "Cl4": -0.42, "Cl5": -0.43, "Cl6": -0.43, "Cl7": -0.43, "Cl8": -0.43, "Cl9": -0.42, "Cl10": -0.53, "Cl11": -0.53, "Cl12": -0.52}, "mean_basin_volumes_Å3": {"Ag": 17.4, "In": 13.5, "Cl": 27.7}}, "ground_state": {"method": "r²SCAN+rVV10", "program": "our DFT code", "energy_above_hull_meV_per_atom": 21, "magnetic_order": "ferromagnetic", "kind_of_order_is_decided_in_this_method": false}, "notes_on_the_results": {"notes": ["The remaining notes are on the crystal's structure and ground state.", "The crystal's relaxation began in space group C2/m with 18 atoms in the primitive cell, and didn't keep that symmetry.", "The magnetic order is undecided, since the lowest states are too close to rank with confidence."]}, "run_times": {"this_property": ["Our DFT code, r²SCAN+rVV10 single point with Bader charges (72 atoms, 64 k-points, spin-polarised): 13 min on 32 vCPUs (Intel Xeon)."]}}